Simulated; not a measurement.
{"formula": "SrCo2In5", "space_group": "Immm", "property": "electric field gradients and quadrupole couplings", "method": {"name": "r²SCAN", "program": "dft", "known_error": "In our tests on 74 crystals, none a known magnet or with a U, 83 quadrupole couplings lay typically 10% from the measured ones, but small ones can be far off, and in four salts with nearly degenerate d orbitals Fe's Mössbauer splittings were mostly 1.6 to 3 times too large."}, "notes": ["The gradients are for atoms at rest. Vzz is the tensor's principal value of largest size. A coupling is the size of eQVzz/h, for the isotope's tabulated quadrupole moment Q (Stone, IAEA, INDC(NDS)-0833, 2021). A site's number counts its element's sites in the structure's order.", "Spin–orbit coupling is left out, which can move the gradients at and beside In. In our tests it moved some heavy elements' by next to nothing, and Bi's in Bi₂Se₃ by over half.", "The remaining notes are on the crystal's structure and ground state.", "r²SCAN puts the magnetic metals Cr, Fe and Co too low in energy beside many of their compounds, so one that has been made can seem unstable, most of all where that element is among its competing phases.", "r²SCAN can give a metal moments that are too large, or that the real one lacks, and can choose the wrong order."], "caution": "Some of these results are doubtful; see the notes after them.", "structure": {"cell": {"a": 4.314, "b": 7.802, "c": 10.802}, "sites": [["Sr", "2a", 0, 0, 0], ["Co", "4j", 0.5, 0, 0.263], ["In", "2d", 0.5, 0, 0.5], ["In", "8l", 0, 0.1969, 0.3435]], "relaxed_in": "r²SCAN", "starting_structure": "a guess, made by putting other elements into a known structure and scaling its cell"}, "values": {"sites": {"Sr": {"Vzz_1e21_V_per_m2": 4.06, "asymmetry": 0.11, "isotope": "87Sr", "quadrupole_coupling_size_MHz": 29.9, "highest_NQR_line_MHz": 4.99}, "Co": {"Vzz_1e21_V_per_m2": -3.0, "asymmetry": 0.74, "isotope": "59Co", "quadrupole_coupling_size_MHz": 30.5, "highest_NQR_line_MHz": 6.16}, "In1": {"Vzz_1e21_V_per_m2": -19.0, "asymmetry": 0.18, "Vzz_axis": "along c (towards a neighbouring Co)", "isotope": "115In", "quadrupole_coupling_size_MHz": 354, "highest_NQR_line_MHz": 58.9}, "In2": {"Vzz_1e21_V_per_m2": -11.4, "asymmetry": 0.72, "Vzz_axis": "along b", "isotope": "115In", "quadrupole_coupling_size_MHz": 213, "highest_NQR_line_MHz": 33.9}}}, "ground_state": {"method": "r²SCAN", "program": "dft", "energy_above_hull_meV_per_atom": 134, "magnetic_order": "antiferromagnetic"}, "notes_on_the_results": {"notes": ["By Löwdin's projections, In1's p orbital along the axis of Vzz holds 0.84 electrons, and the two across it 0.64 each on average; In2's p orbital along the axis of Vzz holds 0.82 electrons, and the two across it 0.68 each on average. These counts move charge from anions to cations, so they compare only between sites with like neighbours, and to about 0.03 electron. In our tests such counts followed large changes of a gradient, but not always those of about 10%.", "At Sr and Co, a coarser mesh of k-points may change the gradient by up to a quarter, or by 0.04 × 10²¹ V/m² where it is small.", "The gradients are those of the magnetic state, whose order, uneven filling of the orbitals or slight distortion can give a site a gradient or an asymmetry that the structure's symmetry forbids. Where it makes a site's atoms differ, the largest is given. Vzz runs from −11.4 to −10.8 at In2. An NQR line leaves out the hyperfine field of that order, which would split it.", "The remaining notes are on the crystal's structure and ground state.", "In its magnetic order, a distortion strains the crystal by up to 0.3% and shifts atoms by up to 0.01 Å, which is averaged out in the structure that is given."]}, "run_times": {"this_property": ["r²SCAN single point with electric field gradients, 2 runs (16 atoms, spin-polarised): 79 s (288 k-points) and 1.7 min (540 k-points) on 16 vCPUs (AMD EPYC).", "r²SCAN single point (16 atoms, 288 k-points, spin-polarised): 88 s on 16 vCPUs (AMD EPYC).", "Together these used 72 vCPU-minutes."]}}